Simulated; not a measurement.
{"formula": "PuRuSb", "space_group": "P-62m", "property": "Mössbauer parameters", "of": {"nucleus": "99Ru"}, "method": {"name": "r²SCAN", "program": "dft", "known_error": "In our tests its isomer shifts missed 11 measured ones by 0.06 mm/s on average, of a range of 1.9."}, "notes": ["The parameters are for atoms at rest. Velocities are for the γ ray of 89.4 keV. The coupling is eQVzz, for the excited level's tabulated quadrupole moment Q of +231 mb (Stone, IAEA, INDC(NDS)-0833, 2021). A site's number counts its element's sites in the structure's order.", "The hyperfine field rests on the calculated magnetic order, leaves out its orbital and dipolar parts, which can be as large, and isn't given as a value. In our tests on two oxides, with parallel spins, it was 0.9 and 2.9 times the measured one.", "The isomer shift is against Ru metal, from the density at the nucleus by a straight line that is fitted to the measured shifts of 11 sites. Four of those are complex ions, which we calculated in salts of our own choice. We haven't compared this nucleus's calculated couplings with measured ones.", "Spin–orbit coupling is left out, which can move the gradients at and beside Pu and Sb. In our tests it moved some heavy elements' by next to nothing, and Bi's in Bi₂Se₃ by over half.", "The gradients are those of the magnetic state, whose order, uneven filling of the orbitals or slight distortion can give a site a gradient or an asymmetry that the structure's symmetry forbids.", "The remaining notes are on the crystal's structure and ground state.", "A partly filled 5f shell has several states in r²SCAN, and a calculation can end in one that is up to 0.1 eV per atom above the lowest, with another gap and another ranking of the magnetic orders. In our tests, r²SCAN's volumes for metals with moments on plutonium ran from 6% too small to 10% too large.", "The ground state's moments on plutonium are the spins alone, without the orbital moments that spin–orbit coupling brings. The real moments on plutonium, and their order, may be quite different, and in many such metals they vanish.", "DFT can miss strong correlation in the 5f bands of plutonium, so the real states at the Fermi level may be quite different.", "The magnetic orders were compared without spin–orbit coupling, which is strong on Ru, and can change which is lowest.", "r²SCAN can give a metal moments that are too large, or that the real one lacks, and can choose the wrong order."], "caution": "The crystal's structure or ground state is in some doubt; see the notes after the results.", "structure": {"cell": {"a": 7.454, "c": 3.963}, "sites": [["Pu", "3f", 0.4071, 0, 0], ["Ru", "1a", 0, 0, 0], ["Ru", "2d", "1/3", "2/3", 0.5], ["Sb", "3g", 0.7411, 0, 0.5]], "relaxed_in": "r²SCAN", "starting_structure": "a guess, made by putting other elements into another crystal's structure, and relaxing or resizing it with learned potentials"}, "values": {"sites": {"Ru1": {"isomer_shift_mm_per_s": -0.47, "quadrupole_coupling_mm_per_s": 0.5, "Vzz_1e21_V_per_m2": 6.49, "asymmetry": 0.1, "Vzz_axis": "along c", "contact_hyperfine_field_T": null}, "Ru2": {"isomer_shift_mm_per_s": -0.27, "quadrupole_coupling_mm_per_s": 1.24, "Vzz_1e21_V_per_m2": 16.0, "asymmetry": 0.04, "Vzz_axis": "along c", "contact_hyperfine_field_T": null}}, "mean_isomer_shift_mm_per_s": -0.34}, "ground_state": {"method": "r²SCAN", "program": "dft", "energy_above_hull_meV_per_atom": 86, "magnetic_order": "ferrimagnetic"}, "notes_on_the_results": {"notes": ["At Ru1 the calculation gives a contact hyperfine field of +13.3 T, counted as positive along the crystal's net spin moment.", "At Ru2 the calculation gives a contact hyperfine field of +8.5 T, counted as positive along the crystal's net spin moment.", "By Löwdin's projections, Ru1's d orbitals hold 7.51 electrons, and dxy + dx²−y² − (dxz + dyz)/2 − dz² is +0.20, with z along the axis of Vzz; Ru2's d orbitals hold 7.42 electrons, and dxy + dx²−y² − (dxz + dyz)/2 − dz² is +0.01, with z along the axis of Vzz. These counts move charge from anions to cations, so they compare only between sites with like neighbours, and to about 0.03 electron. A positive imbalance makes Vzz more positive, but uneven p orbitals, which aren't counted, often outweigh it.", "The remaining notes are on the crystal's structure and ground state.", "A distortion to a lower symmetry strains the crystal by up to 0.5% and shifts atoms by up to 0.02 Å, which is averaged out in the structure that is given.", "Spin–orbit coupling takes the ground state's density of states at the Fermi level from 0.83 to 1.06 per eV per atom. So large a change may come from a sharp peak, and is then unreliable."]}, "run_times": {"this_property": ["r²SCAN single point with electric field gradients, 2 runs (18 atoms, spin-polarised): 11 min (245 k-points) and 12 min (576 k-points) on 16 vCPUs (Intel Xeon).", "r²SCAN single point (18 atoms, 384 k-points, spin-polarised): 18 min on 16 vCPUs (Intel Xeon).", "Together these used 11 vCPU-hours."]}}